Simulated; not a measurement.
{"formula": "CaMnC", "space_group": "P4/nmm", "property": "plasma frequency and Fermi velocity", "method": {"name": "r²SCAN+rVV10", "program": "The DFT code and BoltzTraP2 26.3.1", "known_error": "In our tests on 28 metals, its plasma frequencies missed the measured ones by 13% in the median and were mostly too high, most of all in the magnets Fe and FeSn, at 1.7 and 2.6 times the measured."}, "notes": ["BoltzTraP2 interpolated the bands from 720 irreducible k-points. The sums over the Fermi surface are at 300 K, without spin–orbit coupling. The plasma frequency is Drude's, unscreened. All electrons are taken to have one mean free path λ, which isn't calculated. Correlations that make electrons heavier are left out.", "These are the figures of the magnetic order that is given, and can change much with that order.", "The remaining notes are on the crystal's structure and ground state.", "r²SCAN+rVV10 can give a metal moments that are too large, or that the real one lacks, and can choose the wrong order."], "structure": {"origin_choice": 2, "cell": {"a": 3.407, "c": 8.379}, "sites": [["Ca", "2c", 0.25, 0.25, 0.3012], ["Mn", "2a", 0.75, 0.25, 0], ["C", "2c", 0.25, 0.25, 0.874]], "relaxed_in": "r²SCAN+rVV10", "starting_structure": "a calculated one from the Open Quantum Materials Database"}, "values": {"plasma_frequency_eV": 2.3, "rms_fermi_velocity_1e5_m_per_s": 3.72, "resistivity_times_mean_free_path_1e-16_ohm_m2": 35.6, "lowest_plasma_frequency_eV": 0.72, "highest_plasma_frequency_eV": 2.77, "resistivity_times_mean_free_path_along_best_axis_1e-16_ohm_m2": 24.7, "resistivity_times_mean_free_path_along_worst_axis_1e-16_ohm_m2": 299}, "ground_state": {"method": "r²SCAN+rVV10", "program": "dft", "energy_above_hull_meV_per_atom": 44, "magnetic_order": "antiferromagnetic"}, "notes_on_the_results": {"notes": ["The plasma frequency is 2.77 eV in the ab plane and 0.72 along c, with a root mean square of 2.30. On their own k-mesh, these sums have 0.24 states per eV and atom at the Fermi level.", "The resistivity times λ is 24.7 × 10⁻¹⁶ Ω m² in the ab plane and 299 along c, with a harmonic mean of 35.6."]}, "run_times": {"this_property": ["r²SCAN+rVV10 single point with band energies, 7 runs (12 atoms, 484 k-points, spin-polarised): from 17 s (bands at 56 k-points) to 27 s (bands at 320 k-points) on 16 vCPUs (AMD EPYC), summing to 2.5 min.", "BoltzTraP2, band interpolation and Boltzmann transport, 4 runs (12 atoms, 14 bands): from 5 s (56 irreducible k-points) to 10 s (720 irreducible k-points) on 4 vCPUs (AMD EPYC), summing to 27 s.", "Together these used 42 vCPU-minutes."]}}